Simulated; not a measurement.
{"formula": "LaAg2In2", "space_group": "I4/mmm", "property": "optical response and colour of a metal", "method": {"name": "r²SCAN", "program": "dft", "known_error": "In our tests on 21 metals, its reflectance near 633 nm missed the measured one by 4 percentage points in the median, but by 19 to 28 in copper, TiN and AuAl₂, and in an earlier test by 38 in VN."}, "notes": ["The spectrum is that of independent particles, without local fields or spin–orbit coupling. The free electrons' damping isn't calculated, but taken as 0.1 eV. The transitions between bands are smeared by 0.1 eV, and their lifetimes, which would smooth peaks and dips, are left out.", "A reflectance is a flat surface's at normal incidence, and the colour is that of its mirror reflection in daylight. They and ε are means over polarisations. The film is free-standing and has that mean ε, and the sunlight is AM1.5G. The sphere is far smaller than the wavelength, and a value for a range is a mean over photon energy. The dip is the lowest clear local minimum from 390 to 750 nm, and its place is only rough.", "r²SCAN puts the filled d bands of Ag too high, so any transitions from them begin too low, in a true metal by some tenths of an eV. r²SCAN misplaces the f levels of La, so the transitions from or to them are unreliable.", "The lowest plasmon is taken as the first energy at which ε₁ rises through zero with an ε₂ under 2, or under 5 if that zero is sharp. The strongest peak of energy loss can lie far higher. Over 8 eV ε₁ often grazes zero, so the plasmon can be many eV wide, and another zero could have counted. Its energy hasn't been tested against measurement."], "structure": {"cell": {"a": 4.497, "c": 12.08}, "sites": [["La", "2a", 0, 0, 0], ["Ag", "4e", 0, 0, 0.3897], ["In", "4d", 0, 0.5, 0.25]], "relaxed_in": "r²SCAN", "starting_structure": "a calculated one from the Alexandria database"}, "values": {"unscreened_plasma_energy_of_free_electrons_eV": 5.3, "least_unscreened_plasma_energy_over_polarisations_eV": 4.2, "polarisation_of_plasmon_and_onset": "across c", "lowest_plasmon_eV": 10.65, "interband_onset_eV": null, "reflectance_percent": {"450 nm": 51, "550 nm": 46, "633 nm": 57, "650 nm": 58}, "permittivity_at_633_nm": {"ε1": -5.0, "ε2": 12}, "dip_in_reflectance": {"wavelength_nm": 540, "reflectance_percent": 46}, "interband_ε2": {"0.5 eV": 35, "0.75 eV": 37, "1 eV": 33, "1.25 eV": 15, "1.5 eV": 19, "2 eV": 11, "3 eV": 13, "5 eV": 4.3}, "plasmonic_quality_−ε1/ε2_at_633_nm": 0.42, "colour_CIELAB": {"L*": 76, "a*": 6, "b*": -1, "C*": 6}, "sunlight_absorbed_by_an_opaque_piece_percent": 38, "daylight_through_a_10_nm_film_percent": 34, "width_of_hyperbolic_range_eV": 0.0, "absorption_of_a_small_sphere_in_water_um2_per_um3": {"400 to 700 nm": 19, "700 to 1350 nm": 6.1}, "mean_interband_ε2_from_800_to_2500_nm": 27}, "ground_state": {"method": "r²SCAN", "program": "dft", "energy_above_hull_meV_per_atom": 36, "magnetic_order": "none"}, "notes_on_the_results": {"notes": ["The free electrons' plasma energy is 5.30 eV (5.8 across c and 4.2 along c). The plasmon is given for light polarised across c, where the crystal conducts best. With the transitions between bands, the lowest plasmon lies at 10.65 eV, where that polarisation's ε₁ rises through zero and ε₂, with the free electrons' part, is 0.71.", "Up to 8 eV, the mean ε₂ of the transitions between bands has a local peak of 14 at 2.5 eV. For light polarised across c, the ε₂ of the transitions between bands is already over 1 at 0.3 eV, the lowest energy that is looked at, so no onset is given. A clear window, in which it stays under 1 just above the plasmon, is looked for only where the plasmon lies under 5 eV.", "At 633 nm, by axis, ε is −8.5 + 12i across c and 2.1 + 13i along c. Depending on the polarisation, it reflects 64% across c and 43% along c, a contrast of 20 points by the unrounded values.", "Between 0.5 and 5 eV, a small sphere of it in water absorbs with its most prominent peak at 2.17 eV, where its cross-section for each volume is 19 μm² per μm³ and ε is −3.6 + 10i for the polarisation that absorbs most. By 5 eV that cross-section has risen further, to 117. The sphere's plasmon needs ε₁ near −3.5 and a small ε₂.", "From 1.50 eV to 3.38 eV, ε₁ is negative for one polarisation and positive for another. But to count as hyperbolic it has to be larger in size than ε₂ in both, and no such range is 0.05 eV wide. Within that stretch it comes nearest at 2.76 eV, where ε is −4.1 + 12i across c and 5.5 + 16i along c."]}, "run_times": {"this_property": ["r²SCAN single point with independent-particle optics (5 atoms, 512 k-points, 86 bands, k·p interpolation between the k-points): 68 s on 4 vCPUs (AMD EPYC)."]}}